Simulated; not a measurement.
{"formula": "PbLa3VO8", "space_group": "Cmcm", "property": "large polarons", "method": {"name": "r²SCAN, by Fröhlich's model and Feynman's solution of it, from the band masses, the Born charges and the vibrations at Γ", "program": "dft", "known_error": "In our tests on six simple semiconductors and halides, the electrons' coupling lay within 20% of the value that follows from measurements in five (listed by Devreese, arXiv:cond-mat/0004497) and was half of it in CuCl (whose measured phonon we took from memory), and holes, edges of d or f bands and compounds of Pb, Bi or Po weren't tested."}, "notes": ["Spin–orbit coupling is left out. Where an edge is made of the levels of Pb, other than s levels, it can change that carrier's mass severalfold, and the other values change with the mass.", "Masses are in electron masses, at the polar phonons' energy from each band edge, and α is the Fröhlich coupling. The model leaves out short-range forces, which can trap a carrier whatever its α.", "Here k is in the reciprocal vectors of the cell that is given.", "The remaining notes are on the crystal's structure and ground state.", "In our tests on thirteen oxides of pentavalent V, the gap in r²SCAN was from 13% narrower than the measured one to 30% wider, and more often wider."], "values": {"electron_frohlich_coupling": 5.67, "electron_polaron_binding_meV": null, "electron_polaron_mass_m_e": null, "hole_frohlich_coupling": null, "hole_polaron_binding_meV": null, "hole_polaron_mass_m_e": null, "mean_longitudinal_polar_phonon_meV": 51}, "structure": {"cell": {"a": 5.879, "b": 17.956, "c": 7.913}, "sites": [["Pb", "4c", 0, 0.2103, 0.25], ["La", "4c", 0, 0.0067, 0.25], ["La", "8f", 0, 0.3954, 0.5115], ["V", "4c", 0, 0.8133, 0.25], ["O", "8e", 0.2577, 0, 0], ["O", "8f", 0, 0.2404, 0.5742], ["O", "8g", 0.234, 0.8727, 0.25], ["O", "8g", 0.2479, 0.118, 0.25]], "relaxed_in": "r²SCAN", "starting_structure": "a measured one from the Crystallography Open Database"}, "ground_state": {"method": "r²SCAN", "program": "dft", "energy_above_hull_meV_per_atom": 0, "magnetic_order": "none"}, "notes_on_the_results": {"notes": ["ε∞ is 4.43 and ε₀ is 18.2, and 1/ε∞ − 1/ε₀, as a mean over directions, is 0.170. The longitudinal polar modes that screen most lie between 19 and 104 meV. One mean stands for them only roughly.", "Electrons, at the zone-boundary point k = (0, 0, 0.5): the conductivity mass is 3.9, and α uses ⟨√m⟩² = 3.9, over 2 bands. Summed over the polar modes, α is 5.67, and with a mean phonon of 52 meV the length √(ħ/2mω) is 4.3 Å. The polaron is bound by 325 meV, and its mass is 32. With the band's anisotropy, the coupling adds to the polaron's mass, to first order, as α = 7.01 would in a round band. The bands' mixing, which is left out, would make the polaron heavier. By direction and band, the masses run from about 1.8 to 23 or more, so one mass stands for them only roughly. The polaron's binding and mass count as no value, since so strongly coupled a carrier may well trap itself and hop, which a large polaron's model doesn't describe.", "Holes, at a point near k = (0.47, 0.08, 0.28): the conductivity mass is 4.1, and α uses ⟨√m⟩² = 6.1. Summed over the polar modes, α is 7.17, and with a mean phonon of 51 meV the length √(ħ/2mω) is 3.5 Å. The polaron is bound by 426 meV, and its mass is 150. With the band's anisotropy, the coupling adds to the polaron's mass, to first order, as α = 11.00 would in a round band. By direction and band, the masses run from about 1.4 to 37 or more, so one mass stands for them only roughly. The polaron's binding and mass are unsure, since so strongly coupled a carrier may well trap itself and hop, which a large polaron's model doesn't describe. None of these numbers for the holes counts as a value, since in some directions their band turns back short of the energy at which its mass is fitted, so that the fitted masses jump from one direction to the next.", "Each band within 0.12 eV of an edge is calculated out to 0.4 Å⁻¹ from it, and interpolated smoothly between the calculated directions. The conductivity mass is from the carriers' mean squared speed in those bands, by Boltzmann's weights. Their kT is set to two fifths of the phonons' energy, so that a parabolic band's current would be carried at that energy.", "For the coupling and the range of masses, a band is taken as a parabola in each direction, which understates α and the polaron's mass where it flattens further out. Where it doesn't reach the phonons' energy, the parabola is fitted where it comes nearest to that, and is rough. In the coupling, a split-off band counts by its Boltzmann factor at 300 K, or is left out if it's over 0.04 eV away and flat in some direction. A polaron's mass is the conductivity mass times the factor that Feynman's whole solution gives for the ellipsoid that best fits its band."]}, "run_times": {"this_property": ["r²SCAN DFPT Γ-point phonons, permittivity and Born charges with their ground state (26 atoms, 24 k-points, further k-points of its own for the field's response): 54 s on 16 vCPUs (AMD EPYC).", "r²SCAN single point with band energies, 2 runs (26 atoms, 24 k-points): 11 s (bands at 56 k-points) and 66 s (bands at 393 k-points) on 16 vCPUs.", "r²SCAN single point with band energies (26 atoms, 24 k-points, bands at 1 k-point): 14 s on 4 vCPUs (AMD EPYC).", "Together these used 36 vCPU-minutes."]}}